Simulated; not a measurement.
{"formula": "Tl2Ba2CaCu2O8", "space_group": "I4/mmm", "property": "sound speeds, the Debye temperature, and rough estimates of the thermal conductivity", "method": {"name": "Christoffel's equation for sound, starting from the crystal as relaxed in BLYP", "program": "dft", "run_in": "BLYP", "by_quantity": ["Debye temperature, longitudinal speed of sound, transverse speed of sound: BLYP, from the elastic constants"], "in_general": "The elastic constants, from strained cells in the ground state's own method, give the speeds and the Debye temperature. Cahill's model gives the conductivity of a glass, and Slack's formula a rough one for the crystal, with no scattering calculated and the anharmonicity guessed from Poisson's ratio. In our test on 51 measured crystals, with r²SCAN's elastic constants, Slack's was typically off by a factor of 2.6, either way. The ground state's own program gives the stresses. Our own scripts fit the elastic constants to them, and apply the published formulas."}, "caution": "Some of these results are doubtful; see the notes after them.", "structure": {"cell": {"a": 3.938, "c": 30.839}, "sites": [["Tl", "4e", 0, 0, 0.2878], ["Ba", "4e", 0, 0, 0.1165], ["Ca", "2a", 0, 0, 0], ["Cu", "4e", 0, 0, 0.4498], ["O", "4e", 0, 0, 0.2198], ["O", "4e", 0, 0, 0.3544], ["O", "8g", 0, 0.5, 0.0518]], "relaxed_in": "BLYP", "starting_structure": "a calculated one from the Materials Project"}, "values": {"longitudinal_sound_speed_of_a_polycrystal_in_km/s": 4.24, "shear_sound_speed_of_a_polycrystal_in_km/s": 2.35, "Debye_mean_of_the_sound_speeds_in_km/s": 2.6, "highest_sound_speed_in_any_direction_in_km/s": 4.59, "lowest_sound_speed_in_any_direction_in_km/s": 2.08, "acoustic_impedance_of_a_polycrystal_in_MRayl": 28.8, "Debye_temperature_from_the_elastic_constants_in_K": 308, "least_lattice_thermal_conductivity_at_300_K_by_Cahill's_model_in_W/(m_K)": 0.73, "lattice_thermal_conductivity_at_300_K_by_Slack's_formula_in_W/(m_K)": null}, "notes_on_the_results": {"notes": ["Sound, from the elastic constants by the DFT code's BLYP: in a polycrystal 4.24 km/s lengthwise and 2.35 in shear, from a bulk modulus of 72.3 GPa, a shear modulus of 37.5 GPa and a density of 6.79 g/cm³. Its acoustic impedance is 28.8 MRayl.", "The three waves' speeds in km/s are 4.43, 2.72 and 2.08 along a; 4.15, 2.08 and 2.08 along c. Over all directions they range from 2.08 to 4.59.", "Debye temperature: 308 K, from a mean speed of 2.60 km/s, which is over the single crystal's directions and weights the slowest waves most.", "Cahill's model gives 0.73 W/(m K) at 300 K for the conductivity that its lattice would have as a glass, which is roughly the least that it could have.", "In BLYP it is a metal, whose electrons carry and scatter heat, so Slack's estimate is left out.", "A strain moves atoms by up to 0.13 Å, so a constant may depend on the strain's size."]}, "run_times": {"this_calculation": ["BLYP relaxation in a fixed cell for the elastic constants, 11 runs (15 atoms, 17×17×17 k-mesh): from 4.9 min (4 steps) to 26 min (10 steps) on 16 vCPUs, summing to 2.1 h.", "BLYP single point for the elastic constants (15 atoms, 17×17×17 k-mesh): 69 s on 16 vCPUs (Intel Xeon).", "Together these used 33 vCPU-hours."]}}